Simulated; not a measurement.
{"formula": "YAg3Ga", "space_group": "Pmmn", "property": "electric field gradients and quadrupole couplings", "method": {"name": "r²SCAN", "program": "dft", "known_error": "In our tests on 74 crystals, 83 quadrupole couplings of various elements lay typically 10% from the measured ones, and within 25% four times in five, though small ones can be far off."}, "notes": ["The gradients are for atoms at rest. Vzz is the tensor's principal value of largest size. A coupling is the size of eQVzz/h, for the isotope's tabulated quadrupole moment Q (Stone, IAEA, INDC(NDS)-0833, 2021). A site's number counts its element's sites in the structure's order."], "caution": "Some of these results are doubtful; see the notes after them.", "values": {"sites": {"Y": {"Vzz_1e21_V_per_m2": -6.15, "asymmetry": 0.11}, "Ag1": {"Vzz_1e21_V_per_m2": 4.72, "asymmetry": 0.45}, "Ag2": {"Vzz_1e21_V_per_m2": -4.4, "asymmetry": 0.7}, "Ga": {"Vzz_1e21_V_per_m2": -4.16, "asymmetry": 0.38, "Vzz_axis": "along c (towards a neighbouring Ag)", "isotope": "69Ga", "quadrupole_coupling_size_MHz": 17.2, "highest_NQR_line_MHz": 8.81}}}, "structure": {"origin_choice": 2, "cell": {"a": 4.772, "b": 6.481, "c": 6.336}, "sites": [["Y", "2a", 0.25, 0.25, 0.2458], ["Ag", "2b", 0.25, 0.75, 0.0525], ["Ag", "4e", 0.25, 0.0445, 0.7313], ["Ga", "2b", 0.25, 0.75, 0.4439]], "relaxed_in": "r²SCAN", "starting_structure": "a calculated one from the Alexandria database"}, "ground_state": {"method": "r²SCAN", "program": "dft", "energy_above_hull_meV_per_atom": 99, "magnetic_order": "none"}, "notes_on_the_results": {"notes": ["By Löwdin's projections, Ga's p orbital along the axis of Vzz holds 0.98 electrons, and the two across it 0.91 each on average. These counts move charge from anions to cations, so they compare only between sites with like neighbours, and to about 0.03 electron. In our tests an imbalance of under 0.2 electron followed the gradient poorly.", "At Y, Ag1 and Ag2, a coarser mesh of k-points may change the gradient by up to a quarter, or by 0.04 × 10²¹ V/m² where it is small."]}, "run_times": {"this_property": ["r²SCAN single point with electric field gradients, 2 runs (10 atoms): 13 s (980 k-points) and 34 s (1,944 k-points) on 16 vCPUs.", "r²SCAN single point (10 atoms, 480 k-points): 51 s on 4 vCPUs (Intel Xeon).", "Together these used 16 vCPU-minutes."]}}